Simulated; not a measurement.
{"formula": "Ti12Al3Si", "space_group": "Pmmm", "property": "Bader charges", "method": {"name": "r²SCAN, with Bader's analysis of the density", "program": "our DFT code", "known_error": "In our tests on over 100 crystals, our DFT code's and VASP's mean charges of an element differed by 0.01 e in the median, and by about 0.3 e at most, in perchlorates, where our DFT code's match a calculation with all the electrons."}, "notes": ["Sites are numbered by element in the order of the structure's list, and are given only where an element's atoms differ by 0.05 e or more.", "A Bader charge is not an oxidation state: in a salt it's usually smaller, and in an alloy it also counts how the atoms share the space.", "Our own script averages the atoms' charges, and gives any maximum of the density on a bond between two like atoms of a non-metal or metalloid to those atoms.", "Electrons between the atoms, as in an electride, count as an atom's unless the density has a maximum there.", "The remaining notes are on the crystal's structure and ground state.", "r²SCAN can give a metal moments that are too large, or that the real one lacks, and can choose the wrong order."], "caution": "The crystal's structure or ground state is in some doubt; see the notes after the results.", "values": {"mean_charges_e": {"Ti": 0.55, "Al": -1.51, "Si": -2.0}, "charges_of_unlike_sites_e": {"Ti1": 0.49, "Ti2": 0.59, "Ti3": 0.52, "Ti4": 0.56, "Ti5": 0.55}, "mean_basin_volumes_Å3": {"Ti": 14.2, "Al": 23.1, "Si": 24.4}}, "structure": {"cell": {"a": 5.115, "b": 5.088, "c": 10.151}, "sites": [["Ti", "2m", 0, 0.2494, 0], ["Ti", "2n", 0, 0.2529, 0.5], ["Ti", "2s", 0.5, 0, 0.1241], ["Ti", "2s", 0.5, 0, 0.3764], ["Ti", "4x", 0.2527, 0.5, 0.2552], ["Al", "1f", 0.5, 0.5, 0], ["Al", "2q", 0, 0, 0.2513], ["Si", "1h", 0.5, 0.5, 0.5]], "relaxed_in": "r²SCAN", "starting_structure": "a calculated one from the Alexandria database"}, "ground_state": {"method": "r²SCAN", "program": "our DFT code", "energy_above_hull_meV_per_atom": 72, "magnetic_order": "ferrimagnetic", "kind_of_order_is_decided_in_this_method": false}, "notes_on_the_results": {"notes": ["The remaining notes are on the crystal's structure and ground state.", "The magnetic order is undecided, since the lowest states are too close to rank with confidence.", "In its magnetic order, a distortion shifts atoms by up to 0.01 Å, which is averaged out in the structure that is given."]}, "run_times": {"this_property": ["Our DFT code, r²SCAN single point with Bader charges (32 atoms, 192 k-points, spin-polarised): 3.6 min on 16 vCPUs (AMD EPYC)."]}}